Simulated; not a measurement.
{"formula": "Ag3In", "space_group": "Pmmn", "property": "orbital make-up of the electronic states", "method": {"name": "r²SCAN, with Löwdin's projections of the states", "program": "our DFT code", "known_error": "In our tests on 61 crystals, our DFT code and VASP agreed within 0.05 eV on a centre and 1 point on a share nine times in ten, but another choice of orbitals often changes a share by 10 to 60% of itself, and typically moves a centre by 0.1 eV, or by 0.3 for an early metal's d and 0.7 for a metal's p."}, "notes": ["Our DFT code projects the states on free atoms' orbitals, made orthogonal by Löwdin's method, and our own script averages over energy, so counts and shares are approximate.", "A shell's centre is the mean energy of the middle 80% of its filled states, over all its element's atoms, and its marks are the means around their 10% and 90% points. Its count includes its share of the bonds, so a formally empty shell has one too.", "Energies are from the Fermi level, and states are counted down to −12 eV, or −17 for In 5s and In 5p. A shell may have gaps between its marks, so its centre is a mean and needn't be a level. Weight in a distant band can pull a mark far out, and the centre too.", "Densities of states are of both spins, and are converged to about 5%, except beside narrow peaks and in dips. Those at the Fermi level are averaged over about 0.1 eV, so beside a steep edge they take in its tail.", "The rest of the states lies in shells that aren't named, such as most elements' outer s, or in no orbital, as between the atoms. Most metals' empty p shells aren't projected on, so their neighbours' counts and shares take in part of that weight.", "These states are calculated without spin–orbit coupling, which would split In 5p."], "values": {"filled_shells": {"Ag 4d": {"electrons_per_atom": 9.8, "centre_eV": -5.06, "lower_mark_eV": -6.2, "upper_mark_eV": -3.9}, "In 5s": {"electrons_per_atom": 1.4, "centre_eV": -5.92, "lower_mark_eV": -8.3, "upper_mark_eV": -1.2}, "In 5p": {"electrons_per_atom": 2.6, "centre_eV": -3.18, "lower_mark_eV": -6.4, "upper_mark_eV": -0.5}}, "states_at_the_fermi_level_per_eV_per_atom": 0.3, "mean_states_per_eV_per_atom_in_ranges_from_the_fermi_level": {"−1.5 to 0 eV": 0.3, "−0.3 to 0 eV": 0.31, "0 to 0.3 eV": 0.3, "0 to 1.5 eV": 0.25}, "shares_at_the_fermi_level_percent": {"In 5p": 47, "Ag 4d": 13, "In 5s": 10, "the rest": 30}, "states_at_the_fermi_level_per_eV_per_atom_of_its_element": {"Ag 4d": 0.054, "In 5s": 0.12, "In 5p": 0.57}}, "structure": {"origin_choice": 2, "cell": {"a": 4.81, "b": 5.97, "c": 5.107}, "sites": [["Ag", "2a", 0.25, 0.25, 0.1719], ["Ag", "4e", 0.25, 0.0006, 0.6668], ["In", "2b", 0.25, 0.75, 0.1704]], "relaxed_in": "r²SCAN", "starting_structure": "a calculated one from the Alexandria database"}, "ground_state": {"method": "r²SCAN", "program": "our DFT code", "energy_above_hull_meV_per_atom": 0, "magnetic_order": "none"}, "notes_on_the_results": {"notes": ["Within 1.5 eV of the Fermi level the density of states, per eV and atom and averaged over about 0.1 eV, is highest (0.32) at −0.10 eV. Within 1.5 eV of the Fermi level it is lowest (0.22) at the upper end of that range."]}, "run_times": {"this_property": ["Our DFT code, r²SCAN single point with density of states (8 atoms, 336 k-points, 2,002-point k-mesh for the density of states): 20 s on 16 vCPUs (AMD EPYC)."]}}